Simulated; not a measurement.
{"formula": "Pd2Be", "space_group": "I4/mmm", "property": "Seebeck coefficient against doping and temperature", "of": {"carriers": "holes"}, "method": {"name": "Boltzmann equation at a constant relaxation time, on HSE06's bands with spin–orbit coupling, as our own script fitted them to its levels and r²SCAN's", "program": "The DFT code and BoltzTraP2 26.3.1", "known_error": "In our tests on five undoped semimetals at 300 K, it had the wrong sign in two, and missed the measured coefficients by 8 to 79 μV/K, while it gave another, Fe₂VAl, a false gap of about 1 eV. In later tests with the DFT code on ScAs and WSi₂, whose bands overlap by over 1 eV, it had the right signs, and missed their small coefficients by up to 7 μV/K. Our only test on a doped crystal whose bands overlap by over 0.1 eV in r²SCAN was Cu₃SbSe₄, which is really a semiconductor, and there it missed measured coefficients by up to 370 μV/K."}, "notes": ["Each mass is that of one parabolic band with as many holes and the same conductivity or Seebeck coefficient. Those are of the holes alone, and count the undoped crystal's own among them. The Seebeck mass is null where no such band was found.", "The values without an axis are for grains of all orientations side by side.", "While one sign of carrier conducts, the coefficient depends on how the relaxation time changes with energy, and not on its length. The second set of values has scattering in proportion to the density of states, which in doped crystals missed measurements by more, nearly always falling short, and sometimes had the wrong sign. Among undoped semimetals it had the measured sign in CoSi, NbP, NbAs, TaAs and ScAs, but on r²SCAN's bands not in Fe₂VAl.", "Doping only moves the Fermi level in the static crystal's bands, which is crude at 10²¹ per cm³. Phonon drag and polarons are left out, and whether the crystal can be so doped or so heated isn't calculated."], "caution": "Some of these results are doubtful; see the notes after them.", "values": {"seebeck_coefficient_microvolt_per_K": null}, "structure": {"cell": {"a": 2.754, "c": 9.789}, "sites": [["Pd", "4e", 0, 0, 0.3563], ["Be", "2a", 0, 0, 0]], "relaxed_in": "r²SCAN", "starting_structure": "a calculated one from the Materials Project"}, "ground_state": {"method": "r²SCAN", "program": "dft", "energy_above_hull_meV_per_atom": 0, "magnetic_order": "none"}, "notes_on_the_results": {"notes": ["The fit to HSE06's levels misses by more than our check allows. The interpolation misses further points by about 36 meV and puts a band edge 68 meV beyond every calculated level, which is more than our check allows. So the figures are only a guide, and aren't counted as this crystal's values.", "The bands are r²SCAN's, corrected by a fit to HSE06's own levels at 118 k-points. Near the edges the fit misses a point that is left out of it by about 84 meV, on average.", "The bands have an overlap of 4.01 eV, against an overlap of 3.10 eV in r²SCAN with spin–orbit coupling. A narrow gap or an overlap can change much with the method, and these results with it.", "Within 0.3 eV of their top, the valence bands have maxima at a point near k = (0.41, 0.39, 1) (4 valleys), at the zone-boundary point k = (0.5, 0.5, 0.5) (2 valleys, 0.18 eV lower) and at a point near k = (0.5, 0.41, 0.5) (8 valleys, 0.19 eV lower). Here k is in the reciprocal axes of the conventional cell. Valleys with a barrier of under 15 meV between them count as one.", "BoltzTraP2 interpolated the bands from 631 k-points that symmetry leaves distinct, and misses further points in and around the overlap by about 36 meV.", "If the real crystal has a gap, even HSE06 may leave it too narrow or closed, since the structure was relaxed without one, which can move the bonds that set it.", "The undoped crystal's own electrons and holes change the coefficient by 10 μV/K or more up to 10²¹ per cm³ at 300 K, up to 10²¹ at 600 K and up to 10²¹ at 900 K, and the second set's often at heavier doping and lower temperature too. Those values, of which some even have their sign reversed, hang on the overlap, and on giving electrons and holes the same relaxation time.", "The undoped values hang on the overlap, and the coefficient above all on the assumption that electrons and holes have the same relaxation time.", "No doping that was calculated gives the coefficient the carriers' own sign, so they have no power factor.", "The remaining notes are on the crystal's structure and ground state.", "Learned potentials relaxed some other structures of this formula and put them higher, and DFT didn't calculate them, so one may still be lower."]}, "run_times": {"this_property": ["r²SCAN+SOC single point with band energies, 4 runs (3 atoms, 1,728 k-points): from 14 s (bands at 30 k-points) to 16 s (bands at 23 k-points) on 4 vCPUs, summing to 61 s.", "r²SCAN+SOC single point with band energies, 2 runs (3 atoms, 1,728 k-points): 8 s (bands at 292 k-points) and 8 s (bands at 262 k-points) on 16 vCPUs (AMD EPYC).", "Gaussian-process model of a hybrid's correction to the bands, 5 runs: 1 to 2 s each on 4 vCPUs (AMD EPYC), summing to 6 s.", "HSE06+SOC single point with band energies, 4 runs (3 atoms, 243 k-points, light settings): from 19 s (bands at 20 k-points) to 28 s (bands at 28 k-points) on 16 vCPUs (AMD EPYC), summing to 96 s.", "BoltzTraP2, band interpolation and Boltzmann transport (3 atoms, 8 bands, 631 irreducible k-points): 17 s on 4 vCPUs (AMD EPYC).", "BoltzTraP2, band interpolation and search for valleys (3 atoms, 8 bands, 631 irreducible k-points): 9 s on 4 vCPUs (AMD EPYC).", "Together these used 36 vCPU-minutes."]}}